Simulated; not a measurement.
{"formula": "Gd3Co11B4", "space_group": "P6/mmm", "property": "orbital make-up of the electronic states", "method": {"name": "r²SCAN, with Löwdin's projections of the states", "program": "our DFT code", "known_error": "In our tests on 61 crystals, our DFT code and VASP agreed within 0.05 eV on a centre and 1 point on a share nine times in ten, but another choice of orbitals often changes a share by 10 to 60% of itself, and typically moves a centre by 0.1 eV, or by 0.3 for an early metal's d and 0.7 for a metal's p."}, "notes": ["Our DFT code projects the states on free atoms' orbitals, made orthogonal by Löwdin's method, and our own script averages over energy, so counts and shares are approximate.", "A shell's centre is the mean energy of the middle 80% of its filled states, over all its element's atoms, and its marks are the means around their 10% and 90% points. Its count includes its share of the bonds, so a formally empty shell has one too.", "r²SCAN puts Gd's filled 4f states about 3 eV too high, and its empty ones too low.", "Energies are from the Fermi level, and states are counted down to −12 eV, or −17 for Gd 5d and B 2p. A shell may have gaps between its marks, so its centre is a mean and needn't be a level. Weight in a distant band can pull a mark far out, and the centre too.", "Densities of states are of both spins, and are converged to about 5%, except beside narrow peaks and in dips. Those at the Fermi level are averaged over about 0.1 eV, so beside a steep edge they take in its tail.", "The rest of the states lies in shells that aren't named, such as most elements' outer s, or in no orbital, as between the atoms. Most metals' empty p shells aren't projected on, so their neighbours' counts and shares take in part of that weight.", "The d shell of Gd is wide enough to take in part of the neighbours' states, so its weight in the filled states and at the Fermi level can be too high.", "These states are calculated without spin–orbit coupling, which would split Gd 4f.", "The remaining notes are on the crystal's structure and ground state.", "r²SCAN puts the magnetic metals Cr, Fe and Co too low in energy beside many of their compounds, so one that has been made can seem unstable, most of all where that element is among its competing phases.", "r²SCAN can give a metal moments that are too large, or that the real one lacks, and can choose the wrong order."], "caution": "The crystal's structure or ground state is in some doubt; see the notes after the results.", "values": {"filled_shells": {"Gd 5d": {"electrons_per_atom": 2.4, "centre_eV": -2.91, "lower_mark_eV": -6.7, "upper_mark_eV": -0.8}, "Gd 4f": {"electrons_per_atom": 7.0, "centre_eV": -4.66, "lower_mark_eV": -5.0, "upper_mark_eV": -4.3}, "Co 3d": {"electrons_per_atom": 7.8, "centre_eV": -2.47, "lower_mark_eV": -4.5, "upper_mark_eV": -0.8}, "B 2p": {"electrons_per_atom": 2.7, "centre_eV": -3.99, "lower_mark_eV": -6.5, "upper_mark_eV": -1.3}}, "states_at_the_fermi_level_per_eV_per_atom": 0.6, "mean_states_per_eV_per_atom_in_ranges_from_the_fermi_level": {"−1.5 to 0 eV": 0.99, "−0.3 to 0 eV": 0.51, "0 to 0.3 eV": 0.74, "0 to 1.5 eV": 0.7}, "shares_at_the_fermi_level_percent": {"Co 3d": 76, "B 2p": 7, "Gd 5d": 7, "Gd 4f": 1, "the rest": 9}, "states_at_the_fermi_level_per_eV_per_atom_of_its_element": {"Gd 5d": 0.24, "Gd 4f": 0.031, "Co 3d": 0.75, "B 2p": 0.19}}, "structure": {"cell": {"a": 5.059, "c": 9.677}, "sites": [["Gd", "1a", 0, 0, 0], ["Gd", "2e", 0, 0, 0.3442], ["Co", "2c", "1/3", "2/3", 0], ["Co", "3g", 0.5, 0, 0.5], ["Co", "6i", 0.5, 0, 0.2], ["B", "4h", "1/3", "2/3", 0.3524]], "relaxed_in": "r²SCAN", "starting_structure": "a calculated one from the Materials Project"}, "ground_state": {"method": "r²SCAN", "program": "our DFT code", "energy_above_hull_meV_per_atom": 35, "magnetic_order": "ferrimagnetic", "kind_of_order_is_decided_in_this_method": false}, "notes_on_the_results": {"notes": ["Within 1.5 eV of the Fermi level the density of states, per eV and atom and averaged over about 0.1 eV, is highest (1.62) at −1.30 eV. Within 1.5 eV of the Fermi level it is lowest (0.51) at −0.20 eV.", "The remaining notes are on the crystal's structure and ground state.", "The magnetic order is undecided, since the lowest states are too close to rank with confidence."]}, "run_times": {"this_property": ["Our DFT code, r²SCAN single point with density of states (18 atoms, 256 k-points, 1,575-point k-mesh for the density of states, spin-polarised): 62 s on 16 vCPUs (AMD EPYC)."]}}